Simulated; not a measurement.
{"formula": "Sc4S3", "space_group": "Cmmm", "property": "plasma frequency and Fermi velocity", "method": {"name": "r²SCAN", "program": "The DFT code and BoltzTraP2 26.3.1", "known_error": "In our tests on 28 metals, its plasma frequencies missed the measured ones by 13% in the median and were mostly too high, most of all in the magnets Fe and FeSn, at 1.7 and 2.6 times the measured."}, "notes": ["BoltzTraP2 interpolated the bands from 4928 irreducible k-points. The sums over the Fermi surface are at 300 K, without spin–orbit coupling. The plasma frequency is Drude's, unscreened. All electrons are taken to have one mean free path λ, which isn't calculated. Correlations that make electrons heavier are left out."], "values": {"plasma_frequency_eV": 2.87, "rms_fermi_velocity_1e5_m_per_s": 3.51, "resistivity_times_mean_free_path_1e-16_ohm_m2": 23.0, "lowest_plasma_frequency_eV": 2.56, "highest_plasma_frequency_eV": 3.22, "resistivity_times_mean_free_path_along_best_axis_1e-16_ohm_m2": 19.8, "resistivity_times_mean_free_path_along_worst_axis_1e-16_ohm_m2": 30.3}, "structure": {"cell": {"a": 7.232, "b": 10.189, "c": 3.638}, "sites": [["Sc", "4g", 0.2498, 0, 0], ["Sc", "4j", 0, 0.2501, 0.5], ["S", "2c", 0.5, 0, 0.5], ["S", "4e", 0.25, 0.25, 0]], "relaxed_in": "r²SCAN", "starting_structure": "a calculated one from the Alexandria database"}, "ground_state": {"method": "r²SCAN", "program": "dft", "energy_above_hull_meV_per_atom": 10, "magnetic_order": "none"}, "notes_on_the_results": {"notes": ["The plasma frequency is 3.22 eV along c, 2.81 along b and 2.56 along a, with a root mean square of 2.87.", "The resistivity times λ is 19.8 × 10⁻¹⁶ Ω m² along c, 21.4 along b and 30.3 along a, with a harmonic mean of 23.0."]}, "run_times": {"this_property": ["r²SCAN single point with band energies, 7 runs (7 atoms, 336 k-points): from 8 s (bands at 112 k-points) to 2.5 min (bands at 2,464 k-points) on 4 vCPUs, summing to 4.9 min.", "r²SCAN single point with band energies, 3 runs (7 atoms, 336 k-points): from 6 s (bands at 250 k-points) to 42 s (bands at 2,464 k-points) on 16 vCPUs, summing to 58 s.", "BoltzTraP2, band interpolation and Boltzmann transport, 4 runs (7 atoms, 4 bands): from 3 s (112 irreducible k-points) to 14 s (1,720 irreducible k-points) on 4 vCPUs (AMD EPYC), summing to 25 s.", "BoltzTraP2, band interpolation and Boltzmann transport (7 atoms, 4 bands, 4,928 irreducible k-points): 70 s on 32 vCPUs (AMD EPYC).", "Together these used 74 vCPU-minutes."]}}